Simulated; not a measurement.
{"material": "amorphous SiO₂/largely crystalline HfO₂ with an oxide layer of 75% Lu and 25% P", "family": "dipole layers between amorphous silica and largely crystalline hafnia", "design": {"dopant": "Lu", "codopant": "P", "share": 25}, "added_cations_1e14_per_cm2": {"Lu": 5.44, "P": 1.81}, "method": "Learned potentials made this structure. NEP89 quenched the two films, and PET-MAD relaxed them, and then, with every mass set to 25 u, melted the middle of the stack at 5000 K, held it at 3200 K for 4.5 ps, cooled it to 1400 K in 9 ps and then to 100 K, and relaxed it. r²SCAN at 500 eV (PAW, Γ point, dipole correction) then relaxed it for up to 12 steps, towards 0.12 eV/Å. Atoms tagged 0 stayed where the potentials put them, and those tagged 2 moved as one body. The undoped stacks' and crystalline oxides' values were calculated beforehand in the DFT code, with the same PAW files. A threshold shift is the vacuum step of a blank, which is the same stack with a layer of HfO₂, less this stack's. In trials with P alone, no chain of bonds joined the silica to the hafnia in 3 of 16 cells. The shift of such a cell is that of two separate faces with the oxide between them, and not of a bonded gate stack.", "check_against_measurements": "This method missed its check: for six elements, differences between mean shifts were 0.32 V off, where 0.25 was allowed and predicting no change gives 0.44. That supports a large change's direction, and not its size. The other quantities are unchecked. No measured shift was compared for Lu. No measured shift was compared for P.", "limits": "There is no silicon channel, gate metal or fixed charge, and the layer was put at the interface by hand. The potentials have no explicit long-range electrostatics. PET-MAD's energies favour large dipoles more than r²SCAN's do, so it probably exaggerates differences between layers. The slab's free faces can set its gap. The melt's height is fixed by an assumed volume for each oxide, which the added thickness mostly repeats.", "note": "This is one small glass. Its step scatters from glass to glass by 0.6 to 1.2 V, depending on the layer, so only the mean of many is a prediction. A state's shares are as the DFT code divides it among the atoms, and another division would give other shares.", "zero_of_the_shifts": "The blank only adds HfO₂ to HfO₂, which should shift nothing, yet its vacuum step lies 0.26 ± 0.05 V from that of the stack with no layer, for an unknown cause. So the zero of these shifts is unsure by about that much, and those from the blank were mostly more negative than the measured ones.", "threshold_shift_of_all_cells_V": {"mean": -0.301, "standard_error": 0.088, "cells": 125, "mean_from_the_stack_with_no_layer": -0.046}, "r2SCAN": {"vacuum_step_hafnia_less_silica_eV": -0.597, "slab_gap_eV": 4.268, "highest_filled_state_shares": {"O": 0.94, "Si": 0.01, "Hf": 0.02, "Lu": 0.03, "P": 0.0}, "lowest_empty_state_shares": {"O": 0.6, "Si": 0.08, "Hf": 0.14, "Lu": 0.16, "P": 0.02}, "threshold_shift_V": -1.18, "largest_force_left_eV_per_angstrom": 0.109, "dopants": {"Lu": {"effective_coordination_number": 4.83, "oxygen_bond_angstrom": 2.206, "share_of_its_oxygens_on_Si": 0.42, "share_of_its_oxygens_on_Hf": 0.58}, "P": {"effective_coordination_number": 3.96, "oxygen_bond_angstrom": 1.539, "share_of_its_oxygens_on_Si": 0.38, "share_of_its_oxygens_on_Hf": 0.25}}, "Si_O_Si_bridges": 41, "oxygens_on_one_Si": 14, "O_O_bonds": 0}, "structure_from_the_learned_potentials": {"cell_angstrom": [10.5, 10.5, 30.0], "elements": "O O Si O Si Si Si O O O O Si O O O O O O O Si O Si O Si O Si Si O O Si O Si O O O O O Si O O Si O Si Si O O Si O O O O Si Si O O O Si O Si O O O O O O O O Si O Si Si O O O O O Hf O O Hf Hf Hf O O Hf O O O O O Hf O O Hf Hf Hf Hf O O O O O Hf O Hf O O O Hf O O O O O O O Hf Hf Hf Hf Hf O Hf Hf O O O O O O Hf O O Hf O O O Hf O O Hf O O O O O O O O Lu Lu O O O Lu Lu P O O O O Lu O O Lu P", "tags": "1010111001001001011010101001001001000011101110100000010011100111011000101121211111112112222112121211112112212112222211111121211111112111122111111111111111111111111111", "positions_angstrom": [[3.693, 1.31, 10.165], [4.858, 1.587, 7.768], [4.95, 6.772, 9.704], [4.294, 5.002, 6.847], [0.767, 3.037, 11.54], [4.602, 1.142, 11.508], [4.692, 3.252, 13.92], [9.667, 4.363, 6.251], [8.791, 8.791, 8.394], [1.846, 6.407, 18.273], [9.619, 6.216, 7.914], [8.195, 3.984, 6.872], [2.182, 3.681, 11.258], [8.882, 0.385, 5.3], [7.023, 5.058, 6.516], [10.373, 2.866, 10.182], [2.601, 3.229, 6.035], [10.09, 9.403, 12.059], [4.503, 2.419, 12.49], [2.325, 1.642, 6.136], [1.077, 2.782, 15.067], [7.65, 1.052, 6.146], [3.253, 7.061, 16.09], [9.894, 7.629, 8.651], [7.511, 9.172, 12.194], [5.708, 5.776, 7.103], [1.197, 8.036, 6.375], [0.12, 4.032, 12.752], [0.794, 8.129, 7.972], [0.125, 5.529, 6.82], [6.069, 7.577, 10.676], [8.999, 10.402, 8.4], [2.305, 1.253, 7.739], [4.112, 4.879, 13.771], [0.942, 1.291, 5.393], [7.701, 0.554, 7.698], [5.988, 5.991, 8.691], [3.509, 1.893, 8.646], [6.144, 0.866, 11.028], [0.597, 6.583, 12.353], [6.622, 3.09, 17.626], [0.524, 9.231, 5.522], [6.963, 7.615, 12.02], [7.764, 3.616, 14.763], [8.196, 5.113, 14.548], [8.339, 3.732, 8.468], [0.102, 2.764, 13.807], [3.242, 3.494, 8.655], [4.696, 9.592, 7.212], [5.389, 7.23, 6.442], [7.774, 2.646, 6.093], [4.857, 0.524, 6.51], [4.173, 8.086, 7.119], [9.276, 5.095, 10.616], [3.883, 7.493, 8.613], [3.593, 0.827, 5.527], [8.958, 3.665, 9.962], [4.653, 8.991, 14.465], [9.768, 6.421, 11.401], [1.544, 5.079, 7.48], [6.196, 0.616, 5.612], [7.847, 2.83, 10.814], [0.622, 1.744, 12.586], [10.084, 7.46, 10.212], [0.556, 6.672, 5.754], [8.724, 0.455, 9.922], [4.001, 6.005, 10.718], [10.387, 0.167, 5.88], [2.803, 8.039, 6.259], [2.924, 4.26, 7.25], [7.725, 1.23, 10.957], [10.269, 0.291, 7.49], [2.553, 2.77, 21.962], [8.536, 0.86, 21.918], [6.114, 4.504, 22.877], [2.992, 1.028, 20.147], [1.839, 6.251, 23.853], [5.035, 6.246, 21.45], [0.442, 8.184, 20.486], [1.37, 6.372, 20.248], [6.605, 6.105, 18.06], [10.432, 6.502, 17.204], [2.953, 7.975, 13.029], [8.462, 8.024, 21.844], [9.524, 1.002, 23.631], [5.072, 2.757, 21.399], [2.125, 9.554, 18.09], [6.112, 1.004, 22.884], [8.31, 2.752, 23.978], [3.169, 8.002, 23.815], [7.002, 6.256, 22.258], [8.407, 6.417, 17.018], [10.329, 7.788, 15.506], [1.839, 9.748, 23.857], [4.111, 8.011, 21.957], [7.003, 2.753, 22.259], [8.987, 1.122, 19.86], [8.308, 6.246, 23.974], [7.567, 6.146, 20.192], [3.092, 8.019, 20.061], [7.052, 8.014, 18.638], [6.022, 6.575, 16.017], [9.526, 4.502, 23.618], [4.666, 6.412, 18.443], [6.723, 9.983, 18.0], [3.165, 1.0, 23.804], [0.088, 2.744, 22.915], [7.671, 3.021, 16.313], [7.003, 9.754, 22.262], [8.526, 4.578, 21.909], [2.551, 6.257, 21.965], [8.308, 9.748, 23.984], [0.087, 6.25, 22.918], [0.086, 9.748, 22.926], [6.112, 8.004, 22.885], [0.799, 4.497, 24.691], [4.072, 4.477, 21.918], [4.071, 1.017, 21.926], [3.489, 8.052, 17.93], [9.043, 4.418, 19.953], [1.661, 2.691, 19.919], [6.342, 1.592, 18.12], [9.524, 8.002, 23.627], [8.774, 7.917, 19.785], [3.167, 4.504, 23.803], [3.111, 4.363, 19.963], [2.169, 2.721, 17.899], [2.622, 9.722, 21.999], [8.797, 0.608, 17.871], [7.583, 9.319, 16.32], [4.622, 6.838, 14.711], [5.095, 9.755, 21.37], [0.799, 1.002, 24.7], [9.558, 9.704, 16.538], [9.082, 2.626, 14.418], [7.861, 2.701, 20.429], [10.016, 2.814, 18.981], [1.838, 2.749, 23.851], [0.798, 7.996, 24.698], [7.761, 9.912, 20.028], [1.78, 9.773, 20.032], [0.583, 4.45, 20.569], [9.906, 6.202, 19.25], [9.843, 8.546, 18.102], [0.432, 0.826, 20.247], [5.355, 4.061, 17.355], [9.057, 9.579, 14.207], [4.056, 10.261, 12.325], [8.421, 0.838, 12.421], [9.996, 2.646, 16.807], [7.91, 7.103, 15.087], [2.329, 10.039, 14.205], [6.236, 7.174, 13.379], [8.418, 6.868, 12.199], [2.402, 1.412, 16.113], [3.378, 4.698, 17.911], [8.815, 9.868, 12.726], [7.527, 4.22, 18.469], [0.378, 0.654, 16.242], [4.886, 9.409, 17.668], [0.085, 4.664, 16.772], [2.645, 5.476, 12.105], [3.935, 2.462, 15.08], [6.324, 3.301, 14.084], [0.742, 8.427, 13.621], [3.535, 9.373, 13.517]]}, "structure_after_r2SCAN": {"cell_angstrom": [10.5, 10.5, 30.0], "elements": "O O Si O Si Si Si O O O O Si O O O O O O O Si O Si O Si O Si Si O O Si O Si O O O O O Si O O Si O Si Si O O Si O O O O Si Si O O O Si O Si O O O O O O O O Si O Si Si O O O O O Hf O O Hf Hf Hf O O Hf O O O O O Hf O O Hf Hf Hf Hf O O O O O Hf O Hf O O O Hf O O O O O O O Hf Hf Hf Hf Hf O Hf Hf O O O O O O Hf O O Hf O O O Hf O O Hf O O O O O O O O Lu Lu O O O Lu Lu P O O O O Lu O O Lu P", "tags": "1010111001001001011010101001001001000011101110100000010011100111011000101121211111112112222112121211112112212112222211111121211111112111122111111111111111111111111111", "positions_angstrom": [[3.629, 1.198, 10.097], [4.858, 1.587, 7.768], [4.932, 6.761, 9.697], [4.294, 5.002, 6.847], [0.751, 2.912, 11.416], [4.534, 0.996, 11.425], [4.55, 3.069, 13.814], [9.667, 4.363, 6.251], [8.791, 8.791, 8.394], [1.604, 6.009, 18.011], [9.619, 6.216, 7.914], [8.195, 3.984, 6.872], [2.153, 3.558, 11.092], [8.882, 0.385, 5.3], [7.023, 5.058, 6.516], [10.317, 2.827, 10.084], [2.601, 3.229, 6.035], [9.865, 9.207, 12.115], [4.34, 2.252, 12.395], [2.325, 1.642, 6.136], [0.968, 2.442, 14.92], [7.65, 1.052, 6.146], [2.936, 6.924, 15.755], [9.894, 7.629, 8.651], [7.314, 9.092, 12.479], [5.708, 5.776, 7.103], [1.197, 8.036, 6.375], [0.177, 3.893, 12.674], [0.794, 8.129, 7.972], [0.125, 5.529, 6.82], [6.008, 7.645, 10.634], [8.999, 10.402, 8.4], [2.305, 1.253, 7.739], [3.955, 4.679, 13.639], [0.942, 1.291, 5.393], [7.701, 0.554, 7.698], [5.988, 5.991, 8.691], [3.509, 1.893, 8.646], [6.083, 0.769, 10.941], [0.488, 6.474, 12.347], [6.419, 2.714, 17.363], [0.524, 9.231, 5.522], [6.845, 7.566, 12.012], [7.633, 3.362, 14.577], [8.019, 4.87, 14.364], [8.339, 3.732, 8.468], [0.029, 2.573, 13.65], [3.242, 3.494, 8.655], [4.696, 9.592, 7.212], [5.389, 7.23, 6.442], [7.774, 2.646, 6.093], [4.857, 0.524, 6.51], [4.173, 8.086, 7.119], [9.2, 5.04, 10.637], [3.883, 7.493, 8.613], [3.593, 0.827, 5.527], [8.903, 3.622, 9.964], [4.574, 8.799, 14.282], [9.677, 6.384, 11.38], [1.544, 5.079, 7.48], [6.196, 0.616, 5.612], [7.785, 2.772, 10.788], [0.542, 1.588, 12.39], [10.083, 7.4, 10.199], [0.556, 6.672, 5.754], [8.715, 0.425, 9.916], [4.004, 5.948, 10.694], [10.387, 0.167, 5.88], [2.803, 8.039, 6.259], [2.924, 4.26, 7.25], [7.655, 1.171, 10.907], [10.269, 0.291, 7.49], [2.291, 2.352, 21.721], [8.25, 0.448, 21.679], [5.84, 4.082, 22.63], [2.728, 0.611, 19.9], [1.565, 5.829, 23.606], [4.779, 5.822, 21.189], [0.19, 7.767, 20.293], [1.129, 5.98, 20.011], [6.335, 5.696, 17.871], [10.185, 6.154, 17.004], [2.819, 7.865, 12.838], [8.18, 7.606, 21.595], [9.25, 0.58, 23.384], [4.808, 2.332, 21.154], [1.82, 9.113, 17.886], [5.838, 0.582, 22.637], [8.036, 2.33, 23.731], [2.894, 7.58, 23.568], [6.728, 5.834, 22.011], [8.149, 6.061, 16.878], [10.046, 7.516, 15.316], [1.565, 9.326, 23.61], [3.846, 7.586, 21.718], [6.728, 2.331, 22.012], [8.728, 0.728, 19.648], [8.034, 5.824, 23.727], [7.304, 5.731, 19.929], [2.832, 7.6, 19.822], [6.726, 7.632, 18.442], [5.776, 6.287, 15.851], [9.252, 4.08, 23.372], [4.374, 6.026, 18.148], [6.459, 9.576, 17.743], [2.89, 0.578, 23.558], [-0.187, 2.322, 22.668], [7.509, 2.677, 16.081], [6.728, 9.332, 22.015], [8.25, 4.178, 21.666], [2.3, 5.837, 21.725], [8.033, 9.326, 23.737], [-0.188, 5.828, 22.671], [-0.188, 9.326, 22.68], [5.837, 7.582, 22.638], [0.525, 4.075, 24.444], [3.808, 4.057, 21.682], [3.803, 0.591, 21.684], [3.223, 7.685, 17.682], [8.806, 4.027, 19.729], [1.404, 2.28, 19.708], [6.088, 1.214, 17.811], [9.25, 7.58, 23.38], [8.483, 7.515, 19.54], [2.892, 4.082, 23.556], [2.873, 3.941, 19.724], [1.892, 2.356, 17.684], [2.369, 9.303, 21.763], [8.531, 0.272, 17.651], [7.392, 8.893, 16.115], [4.442, 6.625, 14.542], [4.834, 9.33, 21.114], [0.525, 0.58, 24.453], [9.377, 9.424, 16.41], [8.996, 2.454, 14.204], [7.603, 2.301, 20.192], [9.797, 2.419, 18.794], [1.564, 2.327, 23.604], [0.524, 7.574, 24.452], [7.503, 9.521, 19.777], [1.502, 9.351, 19.823], [0.341, 4.058, 20.359], [9.674, 5.809, 19.033], [9.58, 8.179, 17.93], [0.167, 0.408, 20.033], [5.168, 3.726, 17.117], [9.024, 9.804, 14.273], [3.983, 10.104, 12.184], [8.295, 0.755, 12.366], [9.871, 2.297, 16.628], [7.698, 6.838, 14.97], [2.276, 9.897, 14.086], [6.061, 6.908, 13.235], [8.313, 6.854, 12.128], [2.281, 1.061, 15.921], [3.136, 4.274, 17.681], [8.668, 9.823, 12.808], [7.311, 3.814, 18.246], [0.278, 0.313, 16.163], [4.611, 9.061, 17.39], [-0.16, 4.337, 16.511], [2.542, 5.354, 11.988], [3.793, 2.293, 14.982], [6.183, 3.071, 13.906], [0.65, 8.28, 13.609], [3.456, 9.209, 13.361]]}, "run_times": ["melt and quench of 2 cells with the learned potential PET-MAD, 64 runs (166 atoms): 4,031 to 7,036 s each on 4 vCPUs (AMD EPYC).", "r²SCAN relaxation, 126 runs (166 atoms): 109 to 1,159 s each on 16 vCPUs (AMD EPYC, Intel Xeon).", "HSE06 single point, 4 runs (166 atoms): 487 to 1,197 s each on 16 vCPUs (AMD EPYC, Intel Xeon)."]}